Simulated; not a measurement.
{"formula": "Ni4ZnN", "space_group": "C2/c", "property": "relaxed structure and formation energy", "method": {"name": "r²SCAN", "program": "dft", "known_error": "On alloys and other crystals with few anions or none in our tests, it missed measured formation enthalpies by 0.05 eV per atom and volumes by 1.5% on average. Its competing phases and elements may have used any of our builds. Put on one zero, their energies agreed within 0.13 meV per atom in nine of ten, but about one magnetic run in fifty ended in another state."}, "notes": ["A learned potential took the relaxation's first steps, and DFT finished it. No distortion of lower symmetry was looked for, except any that an order of spins or orbitals brings, so the crystal may be unstable against one.", "The hull is built from a list of measured and predicted phases of these elements, in the same method. Most of those were relaxed by a learned potential and then loosely by DFT, which in a few left the potential's cell as it was.", "In our tests the cohesive energies of 22 transition metals missed by 0.4 eV per atom on average, and a compound carries its elements' errors in proportion.", "The states at the Fermi level are averaged over about 0.1 eV.", "A label such as Ni1 counts that element's sites, in the structure's order.", "Our list of phases has no other structure of this formula, so none was compared."], "values": {"formation_energy_eV_per_atom": -0.083, "energy_above_hull_meV_per_atom": 60, "cohesive_energy_eV_per_atom": 4.23, "band_gap_eV": 0.0, "states_at_fermi_level_per_eV_per_atom": 0.57, "unenhanced_sommerfeld_coefficient_mJ_per_K2_per_mol_of_atoms": 1.35, "density_g_per_cm3": 8.39, "volume_Å3_per_atom": 10.36, "magnetic_order": "none", "dimensions_of_bonding": 3, "is_polar": false, "nearest_neighbours_Å": {"Ni–N": 1.84, "Ni–Zn": 2.51}, "neighbours": {"Ni1": "1 N at 1.85 Å, 9 Ni at 2.46 to 2.68 Å and 3 Zn (2 at 2.51 and 1 at 2.65 Å)", "Ni2": "2 N at 1.84 and 1.86 Å (131° apart), 10 Ni at 2.55 to 2.71 Å and 2 Zn at 2.55 and 2.57 Å", "Zn": "10 Ni at 2.51 to 2.65 Å and 2 Zn at 2.69 Å [anticuboctahedron]", "N": "6 Ni (2 at 1.84, 2 at 1.85 and 2 at 1.86 Å) [NNi₆ octahedron]"}, "lowest_mixture_of_other_formulas": [{"formula": "Ni3ZnN", "space_group": "Pm-3m", "share_of_atoms": 0.833, "formation_energy_eV_per_atom": -0.171, "structure_is_from": "the Materials Project"}, {"formula": "Ni", "share_of_atoms": 0.167}], "energy_above_that_mixture_meV_per_atom": 60}, "structure": {"cell": {"a": 11.394, "b": 4.541, "c": 4.996, "beta": 105.88}, "sites": [["Ni", "8f", 0.0951, 0.0922, 0.9407], ["Ni", "8f", 0.1956, 0.4208, 0.6532], ["Zn", "4e", 0, 0.3906, 0.25], ["N", "4c", 0.25, 0.25, 0]], "relaxed_in": "r²SCAN", "before_relaxation": {"source": "a calculated one from the Alexandria database", "space_group": "C2/c", "cell": {"a": 11.5, "b": 4.583, "c": 5.062, "beta": 105.92}, "sites": [["Ni", "8f", 0.0951, 0.0916, 0.9406], ["Ni", "8f", 0.1967, 0.4217, 0.6548], ["Zn", "4e", 0, 0.3914, 0.25], ["N", "4c", 0.25, 0.25, 0]]}}, "notes_on_the_results": {"notes": ["The formation energy is relative to ferromagnetic fcc Ni, hcp Zn and N₂ molecules.", "No lower state came from starting with parallel or opposed spins."]}, "run_times": {"relaxation_and_ground_state": ["The learned potential PET-OMat, first guess at the structure, which DFT may not use (12 atoms): 6 s on 4 vCPUs (AMD EPYC).", "r²SCAN single point, 2 runs (12 atoms): 10 s (240 k-points, light settings) and 25 s (75 k-points, spin-polarised) on 4 vCPUs (AMD EPYC).", "r²SCAN single point, 9 runs (12 atoms): from 5 s (240 k-points, spin-polarised, light settings) to 16 s (768 k-points) on 16 vCPUs, summing to 97 s.", "r²SCAN relaxation (12 atoms, 360 k-points, 6 steps): 17 s on 16 vCPUs (AMD EPYC).", "r²SCAN single point with band energies (12 atoms, 360 k-points, bands at 498 k-points): 22 s on 16 vCPUs (AMD EPYC).", "Together these used 39 vCPU-minutes."]}}